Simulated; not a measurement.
{"fragment": "CH2", "formula": "CH2", "covered_by": "O*, 12 in the cell, or 10.7 a nm²", "face": "Mo(110)", "about": "Part of a network of reactions for the thermal atomic layer deposition of Mo on itself. The slab was cut from the crystal at rev-vdW-DF2's lattice (a = 3.149 Å), and is 6.7 Å thick, with its lowest 50% of atoms held. In rev-vdW-DF2's tests of this slab with Cl, CO and an adatom, a finer k-mesh than the energies' moved an energy of adsorption by up to 0.03 eV (1.5%), a wider cell (where the site was the same) by 0.02 eV (0.8%), and more held layers by 0.02 eV (0.9%), where the percentages are of those energies' mean size. ", "method": "Plane-wave PAW DFT in our DFT code. rev-vdW-DF2 made the structures and vibrations, from starts that learned potentials proposed, and r²SCAN+rVV10, optB88-vdW and RPBE are single points on those structures. optB88-vdW is close kin to rev-vdW-DF2, so their agreement shows little. RPBE has no dispersion, so it binds large fragments too weakly, to the slab and to each other. A star marks what is adsorbed. Energies are electronic, with no zero-point energy unless they say so. PET-MAD ran with D3 dispersion. The slab is Mo64, with its lowest 32 atoms held, in a cell of 1.12 nm² by 22.5 Å, with a dipole correction. Its k-mesh is 2×2 shifted for structures and 3×3 for energies, which are extrapolated from a Gaussian smearing of 0.2 eV. Each energy had a search for lower electronic states. rev-vdW-DF2's also tested for a magnet, and the other methods have spin only where it found one. In a bond or a structure the slab's atoms are marked (s) and the layer's (l), and z is from the slab's highest atom under the layer alone. Atoms count as bonded within 1.22 times the sum of their covalent radii plus 0.1 Å, and hollows of different stacking aren't told apart. Wavenumbers are with the slab held still, so by the reduced mass the stretch of a bond to one of its atoms is too low, by up to about half where that atom is much the lighter. The layer is held still too, so the stretch of a heavy atom's bond to one of its light atoms can be several times too low. The layer's copies are spectators, and whatever the equation names is added to them. Every structure has that same count, which stay whole on the slab but are arranged anew, and its energy is taken against the layer alone, as its own search arranged it, which needn't be the lowest way. What is added can squeeze the spectators into the rest of a small cell, which can cost more than on a wide face at this coverage. Only a metal atom that is added, bare or in a complex, may bond to spectators, and not if one of its ligands is their like. Any other bond to one counts as another species, and so as another step. Whether such a layer would form, or last at a process's temperature, isn't tested here.", "the_layer_alone_in_rev-vdW-DF2": {"copies_by_their_bonds": {"O to 3 Mo": 11, "O to 4 Mo": 1}}, "known_errors": ["Against 9 binding energies of H, O and small molecules on Ru, Rh and Ir, derived from measurements, the mean absolute error was 0.33 eV (29% of the mean size) in rev-vdW-DF2, 0.49 (43%) in r²SCAN+rVV10, 0.33 (29%) in optB88-vdW and 0.29 (25%) in RPBE. In rev-vdW-DF2, all of them were too strong. RPBE's error is mostly that of NH₃ and two alkanes, which it binds too weakly or not at all. In rev-vdW-DF2, 7 differences between them of over 0.2 eV (0.61 on average) were 25% off, and 100% had the right sign. So rev-vdW-DF2 missed our pass mark (0.2 eV and 25%, with differences under 50% off and 85% right in sign). Trends between faces are barely tested. No measured case had a halogen, a precursor or a large ligand, or was on Mo or a compound.", "That check is of clean faces. Among spectators only two values were checked, water's binding among O on Ru and CO's barrier to burning among O on Rh (with 0.44 of a layer, against the measured 0.5), and the mean absolute error was 0.18 eV (20% of the mean size) in rev-vdW-DF2, 0.33 (37%) in r²SCAN+rVV10, 0.18 (21%) in optB88-vdW and 0.27 (30%) in RPBE. These are too few for a pass.", "A lower arrangement may exist. A fragment that is no step's reactant has seldom had such a start.", "Of 161 random states and tops on covered faces, a search twice as long from another seed found one lower by over 0.1 eV for 29 (18%), by 1.12 eV at most, and only a higher one for 25. It found one for 1 of the 2 that had none.", "In 14 random cases with no spin in the narrower cells, VASP's r²SCAN+rVV10 gave the saddles' heights over their two ends within 0.008 eV of this program's on average (1.0% of their mean size), and 0.04 eV at worst."], "search": "The learned potential PET-MAD relaxed 72 starts, and then 32 changes to the lowest. Some were set aside, as it bonded to a spectator (20 starts). Another learned potential relaxed the lowest again. DFT relaxed 5 of the proposed structures.", "reaction": "CH4(g) → CH2* + H2(g)", "its_energy_eV": {"covered": {"rev-vdW-DF2": 0.7, "r²SCAN+rVV10": 0.7, "optB88-vdW": 0.78, "RPBE": 1.26, "range": "0.56 eV, 65% of their mean size (0.08 eV without RPBE)", "signs": "agree"}, "clean": {"rev-vdW-DF2": 0.24, "r²SCAN+rVV10": 0.19, "optB88-vdW": 0.3, "RPBE": 0.71}}, "rise_from_the_clean_face_eV": {"rev-vdW-DF2": 0.45, "r²SCAN+rVV10": 0.51, "optB88-vdW": 0.48, "RPBE": 0.55, "range": "0.10 eV, 20% of their mean size (0.06 eV without RPBE)", "signs": "agree"}, "in_rev-vdW-DF2": {"bonded": "C to 4 Mo", "bonded_on_the_clean_face": "C to 3 Mo; H to 1 Mo", "bonds_to_the_slab_Å": {"C1–Mo(s)": [2.19, 2.22, 2.44, 2.55]}, "own_bonds_Å": {"C1–H2": 1.11, "C1–H3": 1.12}, "bader_charge_e": -0.66, "bader_charges_e": {"C1": -0.87, "H2": 0.12, "H3": 0.09}, "work_function_eV": {"the_layer_alone": 5.94, "with_it": 5.85}, "wavenumbers_cm-1": "164 274 343 389 466 711 1290 2827 2907", "to_the_nearest_spectators_Å": ["H2–O(l) 2.61", "H3–O(l) 2.62", "H3–O(l) 2.65"], "structure_Å": "C1 0.00 0.00 1.27; H2 -0.69 -0.39 2.05; H3 0.79 0.46 1.91; Mo(s) -0.90 -1.39 -0.17; Mo(s) -1.66 1.25 -0.01; Mo(s) 1.73 -1.27 -0.11; Mo(s) 0.98 1.37 -0.17; O(l) -2.33 -2.17 1.07; O(l) 3.14 -0.27 1.00; O(l) 1.36 2.91 1.09"}, "run_times": ["a search for a fragment's layers with the learned potential PET-MAD (89 atoms): 1,288 s on 16 vCPUs (AMD EPYC).", "anneals by molecular dynamics, and relaxations with a learned potential, and not DFT (76 atoms): 125 s on one shared H100.", "relaxations with a learned potential, and not DFT, 2 runs (76 to 79 atoms): 2 s each on one shared H100.", "rev-vdW-DF2 relaxation of a slab in our DFT code, 10 runs (76 to 79 atoms): 40 to 122 s each on 16 vCPUs (AMD EPYC, Intel Xeon).", "rev-vdW-DF2 single point on a slab in our DFT code, with a search for lower electronic states, 4 runs (76 to 79 atoms): 17 to 515 s each on 16 vCPUs (AMD EPYC, Intel Xeon).", "a search for a fragment's poses with the learned potential PET-MAD (67 atoms): 75 s on 16 vCPUs (AMD EPYC).", "a search for a fragment's poses among spectators with the learned potential PET-MAD (79 atoms): 261 s on 16 vCPUs (AMD EPYC).", "r²SCAN+rVV10 single point on a slab in our DFT code, with a search for lower electronic states, 2 runs (76 to 79 atoms): 117 to 192 s each on 16 vCPUs (AMD EPYC).", "optB88-vdW single point on a slab in our DFT code, with a search for lower electronic states, 2 runs (76 to 79 atoms): 35 to 51 s each on 16 vCPUs (AMD EPYC).", "RPBE single point on a slab in our DFT code, with a search for lower electronic states, 2 runs (76 to 79 atoms): 31 to 41 s each on 16 vCPUs (AMD EPYC).", "rev-vdW-DF2 force constants of an adsorbate by finite differences in our DFT code (79 atoms): 569 s on 16 vCPUs (Intel Xeon)."]}